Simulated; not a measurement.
{"formula": "Ba5Si2As", "space_group": "I4/mcm", "property": "vacancy", "of": {"defect": "As vacancy", "charge": 0}, "method": {"name": "r²SCAN supercell, relaxed in a fixed cell", "program": "dft", "known_error": "In 25 pure metals the vacancy's energy was 0.3 eV from the measured one on average and up to 1.1 eV off; no alloy or metallic compound was checked, and of magnetic compounds only two oxides, whose O vacancies were 0.3 and 0.9 eV too high."}, "notes": ["It is in a ferromagnetic supercell of 64 atoms that repeats every 12.2 Å.", "In the compound the chemical potential of As is at most its element's, and wherever it is lower, the vacancy costs less by as much.", "The remaining notes are on the crystal's structure and ground state.", "r²SCAN can give a metal moments that are too large, or that the real one lacks, and can choose the wrong order."], "caution": "Some of these results are doubtful; see the notes after them.", "structure": {"cell": {"a": 8.606, "c": 15.913}, "sites": [["Ba", "4c", 0, 0, 0], ["Ba", "16l", 0.1778, 0.6778, 0.1443], ["Si", "8h", 0.3977, 0.8977, 0], ["As", "4a", 0, 0, 0.25]], "relaxed_in": "r²SCAN", "starting_structure": "a calculated one from the Alexandria database"}, "values": {"formation_energy_with_its_atom_put_in_its_element_eV": 3.76, "the_same_with_no_atom_moved_eV": 4.08, "element_as": "black As (space group Cmce, not its usual form)", "change_of_net_moment_muB": null}, "ground_state": {"method": "r²SCAN", "program": "dft", "energy_above_hull_meV_per_atom": 22, "magnetic_order": "ferromagnetic", "kind_of_order_is_decided_in_this_method": false}, "notes_on_the_results": {"notes": ["Another defect let the crystal relax to a form that is 6 meV per atom lower, so the crystal is unstable at 0 K.", "The energy with no atom moved is rough, since it adds the gain by relaxing as found on the relaxation's coarser k-points.", "Relaxing moves the nearest atoms: 10 Ba by 0.13 to 0.31 Å outwards. The distances that shorten by 0.4 Å or more, to under 3.6 Å, are 6 As–Ba from 3.98 to 3.56 Å.", "It changes the crystal's net moment by −7.56 μB. The supercell loses most of its net moment, so a lone defect's effect on the moment may be very different.", "The final run's finer k-points raised the vacancy's energy by 0.15 eV, which is included. The vacancy is set against the supercell relaxed without it, which lies 0.07 eV under the undistorted crystal. A learned potential (PET-OMat) finds the crystal itself ready to distort, as DFT does, so DFT started from the undistorted crystal. Other minima weren't looked for, and one may be lower.", "The remaining notes are on the crystal's structure and ground state.", "The magnetic order is undecided, since a rougher run with opposed spins, which are slight within the atomic spheres, ended near or below parallel spins and wasn't followed up."]}, "run_times": {"this_property": ["The learned potential PET-OMat, relaxations of a supercell with a vacancy (63 atoms, 1 defect position): 46 s on 16 vCPUs (AMD EPYC).", "r²SCAN relaxation in a fixed cell, 3 runs (4 k-points, spin-polarised): from 39 s (63 atoms, 6 steps) to 44 s (64 atoms, 5 steps) on 16 vCPUs (AMD EPYC), summing to 2.1 min.", "r²SCAN single point, 6 runs (spin-polarised): from 12 s (16 atoms, 108 k-points) to 88 s (64 atoms, 3×3×3 k-mesh) on 16 vCPUs (AMD EPYC), summing to 4.3 min.", "r²SCAN single point (16 atoms, 16 k-points, spin-polarised): 12 s on 4 vCPUs (AMD EPYC).", "Together these used 1.9 vCPU-hours.", "Its runs, timed or not, include those on the perfect crystal, but not any shared ones behind its element's energy."]}}